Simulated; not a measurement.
{"property": "core-level binding energies and their shifts (XPS)", "surface": "bare Cu(111)", "species": "GaBr3 (gallium tribromide), after a reaction on the surface. It is split into BrGa (bonded to the surface's Cu) and 2 × Br (bonded to the surface's Cu). Within the adsorbate 2 Br–Ga bonds opened.", "structure_from": "r²SCAN+rVV10 in our DFT code relaxed it, after a search with a learned potential. That search was for the whole adsorbate and met this product on the way, so other products may lie lower, and the barrier to it wasn't calculated. In that functional it lies at -2.96 eV from the clean slab and the free adsorbate.", "series": ["Core levels of the products of the adsorption of compounds of Ga on bare Cu(111), changing the ligands", "Core levels of the products of the adsorption of the compounds MBr3 on bare Cu(111), changing the central atom M", "Core levels of the products of the adsorption of GaBr3 on the metals, nitrides and oxides that meet in selective deposition, changing the surface"], "slab": "The slab was cut from the bulk crystal, with 4 atomic layers. The lowest 2 are held at the bulk's places. Here its cell has 64 Cu, Ga and 3 Br in all, on 0.88 nm², which makes 1.14 of the added species per nm².", "definition": "A binding energy is the energy that takes one electron out of that atom's core shell, with the other electrons relaxed and the nuclei held, as in the main line of an X-ray photoelectron spectrum (XPS). It counts from the Fermi level. For a shift from a gas, the clean face's work function is added. A shift is this line less the other, so that a positive one is a higher binding energy. Its initial-state part is the change in the depth of the shell's Kohn–Sham level without a hole, and its final-state part is the rest, which is negative where the hole is better screened. Satellites, multiplets and vibrations are left out.", "method": "Plane-wave PAW DFT in VASP 6.6.1, in r²SCAN, RPBE and PBEsol, all on that one structure, with a cutoff of 450 eV, real-space projectors, Gaussian smearing of 0.15 eV, a shifted 4×4 mesh, and the Coulomb kernel cut off across the vacuum. The PAW files are Cu, Ga_d and Br_GW. Each energy is the difference of two self-consistent total energies, with and without the hole (ΔSCF). The hole is spherical and has no spin, and the rest of the core is frozen. The runs have no spin. The electron goes to the Fermi level. Our own classical correction, for a charge and its mirror image with the calculated dipole, takes out the repulsion of the hole's periodic images. Charges are Bader's, from critic2, and count the hole's own. They're only a rough guide to a shift, since a hole makes its atom's basin swell, and the border between two atoms of one element moves easily. So a species' gain of Bader electrons overstates what the hole draws from the slab, most of all where its atom is bonded to the surface. A bond here is a distance within about 0.4 Å of the sum of two covalent radii.", "scale": "The calculation gives only differences, so each functional is made to match one measured line of each element, which no shift depends on: Ga 2p3/2 at 1116.4 eV from the Fermi level in gallium (as given by the X-Ray Data Booklet); Br 3d5/2 at 77.36 eV in HBr gas (as given by Beach, 1985); Cu 2p3/2 at 932.7 eV from the Fermi level in copper (as given by the X-Ray Data Booklet).", "known_errors": "Our lab check was on faces of metals, clean and with atoms or small molecules. r²SCAN missed 19 measured shifts of the substrate's own top atoms by 0.07 eV on average, or 20% of their mean size (RPBE by 0.06 eV and PBEsol by 0.06 eV), and by 0.1 at most, and had the right sign in 15 of the 15 of 0.2 eV or more. It missed 34 binding energies by 0.20 eV on average, or 0.05% (RPBE by 0.26 eV and PBEsol by 0.27 eV), and by 0.7 at most. In a change of those from one species or surface to another it missed by 0.29 eV, or 23% of the changes' mean size. That met our own marks. It had no case like this one, with such a species on this sort of substrate, so these values' errors may be larger. The scale of Ga is set in a metallic crystal, and carries over to other materials less well. On such scales r²SCAN's binding energies of gases were off from measurements by -0.1 to +0.1 eV for Sn, -1.2 to -0.3 eV for Ti, -1.1 to -0.3 eV for Cr, +0.3 to +0.4 eV for Fe and +0.2 to +0.9 eV for Co (at most 0.3%), and no other element was tested. A distance between such a line and another element's has that error too, and shifts between like compounds should be surer. On the molecules by which we chose the PAW files, r²SCAN's shifts differed on average from those of all-electron PySCF, whose whole core relaxes, by 0.04 eV for Ga (2%; 4 molecules; 0.29 eV in the final-state part alone), 0.08 eV for Br (3%; 4 molecules; 0.01 eV in the final-state part alone) and 0.09 eV for Cu (16%; 3 molecules; 0.10 eV in the final-state part alone). In tests on Al, Cu or Ru, a line moved by 0.02 eV on average and 0.07 at most with the holes twice as far apart, at the same coverage (6 holes, in PBEsol); by 0.01 eV on average and 0.02 at most with a finer k-mesh (6 holes, in PBEsol); by 0.04 eV on average and 0.14 at most with a cutoff of 600 eV and exact projectors (6 holes, in r²SCAN). At the top of a tall species the holes' distance moved one by 0.11 eV. No thicker slab of a metal was tested. No shift of a surface species from a free molecule was checked against measurements, and such a one also has the error of the face's vacuum level. The lines are for this coverage, and include the field of the species in the other cells. In three PBEsol tests outside metals, a quarter of the coverage moved a line by 0.14 to 0.37 eV, or 14 to 27% of the species' change to the vacuum level. A line also depends on its structure: bonds 0.02 Å shorter moved one molecule's Hf 4f by 0.22 eV.", "substrate": {"about": "Its own lines are of a hole in a supercell of 64 atoms of the bulk crystal, at the slab's calculated lattice. The scales' crystals have lattices of their own, so even a pure metal's line can differ a little from the one that sets its scale.", "binding_energy_eV": {"Cu 2p3/2": {"r²SCAN": 932.8, "RPBE": 932.81, "PBEsol": 932.81}}, "clean_face's_work_function_eV": {"r²SCAN": 4.85, "RPBE": 4.61, "PBEsol": 4.92}, "work_function_with_the_species_in_r²SCAN_eV": 5.19}, "lines": [{"line": "Ga 2p3/2", "atom": "Ga1", "which_is": "Ga in BrGa, bonded to Br, and to 3 Cu of the surface", "atoms_like_it_with_itself": 1, "bond_lengths_ang": {"Br": [2.26], "surface Cu": [2.39, 2.39, 2.42]}, "height_over_the_clean_face's_outermost_heavy_atom_ang": 1.9, "binding_energy_eV": {"r²SCAN": 1116.86, "RPBE": 1116.86, "PBEsol": 1116.84}, "shifts": [{"from": "free GaBr3's Ga bonded to 3 Br", "eV": {"r²SCAN": -4.04, "RPBE": -3.96, "PBEsol": -3.75}, "initial-state_part_in_r²SCAN_eV": -0.85, "final-state_part_in_r²SCAN_eV": -3.19}], "in_r²SCAN": {"bader_charge_without_and_with_the_hole_e": [0.65, 0.52], "species'_gain_of_bader_electrons_with_the_hole": 1.09, "correction_for_the_hole's_images_already_included_eV": 0.0}}, {"line": "Br 3d5/2", "atom": "Br2", "which_is": "Br, bonded to 3 Cu of the surface", "atoms_like_it_with_itself": 2, "bond_lengths_ang": {"surface Cu": [2.49, 2.5, 2.51]}, "height_over_the_clean_face's_outermost_heavy_atom_ang": 2.1, "binding_energy_eV": {"r²SCAN": 68.67, "RPBE": 68.79, "PBEsol": 68.75}, "shifts": [{"from": "free GaBr3's Br bonded to Ga", "eV": {"r²SCAN": -2.83, "RPBE": -2.88, "PBEsol": -2.69}, "initial-state_part_in_r²SCAN_eV": 0.02, "final-state_part_in_r²SCAN_eV": -2.85}], "in_r²SCAN": {"bader_charge_without_and_with_the_hole_e": [-0.44, 0.03], "species'_gain_of_bader_electrons_with_the_hole": 0.61, "correction_for_the_hole's_images_already_included_eV": -0.01}}, {"line": "Br 3d5/2", "atom": "Br3", "which_is": "Br in BrGa, bonded to Ga", "atoms_like_it_with_itself": 1, "bond_lengths_ang": {"Ga": [2.26]}, "height_over_the_clean_face's_outermost_heavy_atom_ang": 4.1, "doubt": "The hole draws much of an electron from the slab, although it lies over 4 Å above the surface. That state may be weak in a spectrum, whose main line would then lie higher.", "binding_energy_eV": {"r²SCAN": 68.88, "RPBE": 68.98, "PBEsol": 68.92}, "shifts": [{"from": "free GaBr3's Br bonded to Ga", "eV": {"r²SCAN": -2.62, "RPBE": -2.68, "PBEsol": -2.52}, "initial-state_part_in_r²SCAN_eV": -0.44, "final-state_part_in_r²SCAN_eV": -2.18}], "in_r²SCAN": {"bader_charge_without_and_with_the_hole_e": [-0.47, 0.08], "species'_gain_of_bader_electrons_with_the_hole": 0.84, "correction_for_the_hole's_images_already_included_eV": -0.12}}, {"line": "Cu 2p3/2", "atom": "Cu4", "which_is": "surface Cu bonded to 9 Cu, and to Br of the species", "atoms_like_it_with_itself": 6, "bond_lengths_ang": {"Cu": "2.48 to 2.59", "species Br": [2.5]}, "height_over_the_clean_face's_outermost_heavy_atom_ang": 0.1, "binding_energy_eV": {"r²SCAN": 932.59, "RPBE": 932.6, "PBEsol": 932.6}, "shifts": [{"from": "the substrate's own line", "eV": {"r²SCAN": -0.21, "RPBE": -0.21, "PBEsol": -0.21}, "initial-state_part_in_r²SCAN_eV": -0.34, "final-state_part_in_r²SCAN_eV": 0.13}], "in_r²SCAN": {"bader_charge_without_and_with_the_hole_e": [0.11, 0.61], "range_of_the_like_atoms'_initial-state_shifts_from_this_one_eV": [-0.03, 0.05], "correction_for_the_hole's_images_already_included_eV": 0.0}}, {"line": "Cu 2p3/2", "atom": "Cu5", "which_is": "surface Cu bonded to 9 Cu, and to Ga of the species", "atoms_like_it_with_itself": 3, "bond_lengths_ang": {"Cu": "2.47 to 2.55", "species Ga": [2.39]}, "height_over_the_clean_face's_outermost_heavy_atom_ang": 0.0, "binding_energy_eV": {"r²SCAN": 932.94, "RPBE": 932.95, "PBEsol": 932.94}, "shifts": [{"from": "the substrate's own line", "eV": {"r²SCAN": 0.14, "RPBE": 0.14, "PBEsol": 0.13}, "initial-state_part_in_r²SCAN_eV": 0.13, "final-state_part_in_r²SCAN_eV": 0.01}], "in_r²SCAN": {"bader_charge_without_and_with_the_hole_e": [-0.09, 0.41], "range_of_the_like_atoms'_initial-state_shifts_from_this_one_eV": [-0.08, 0.04], "correction_for_the_hole's_images_already_included_eV": 0.0}}], "agreement_of_the_functionals": {"shifts_whose_sign_they_agree_on": 5, "shifts_whose_sign_they_disagree_on": 0, "their_mean_span": "0.13 eV, or 7% of the shifts' mean size"}, "clean_face's_top_atoms'_binding_energies_in_r²SCAN_eV": ["Cu bonded to 9 Cu, 0.0 Å deep: 932.48", "Cu bonded to 12 Cu, 2.0 Å deep: 932.77"], "structure": {"about": "In Å, with z along the outward normal. The atoms with lines are numbered, and the rest of the species and the slab's nearest atoms follow.", "cell_ang": [[10.07, 0.0, 0.0], [-5.035, 8.721, 0.0], [0.0, 0.0, 21.0]], "atoms": ["Ga1 0.00 0.00 0.00", "Br2 3.82 2.21 0.18", "Br3 0.07 0.15 2.26", "Cu4 3.81 0.70 -1.82", "Cu5 -1.26 0.74 -1.90", "Br 0.06 4.40 0.16", "Cu 0.03 -1.46 -1.88", "Cu 1.29 0.72 -1.91", "Cu -2.47 1.47 -3.92", "Cu -3.73 0.73 -1.90", "Cu -2.47 -1.42 -1.87", "Cu 1.32 5.14 -1.83", "Cu 5.08 -1.42 -1.90", "Cu 3.81 -0.70 -3.88", "Cu 5.10 2.95 -1.83", "Cu 0.01 2.87 -1.82", "Cu 2.53 -1.44 -1.87", "Cu -2.50 2.91 -1.90", "Cu -1.26 5.13 -1.83", "Cu -1.22 -0.72 -3.94", "Cu 0.04 1.48 -3.91", "Cu 2.55 2.93 -1.86", "Cu 5.06 1.47 -3.90", "Cu 2.56 1.47 -3.90", "Cu 6.34 -0.72 -3.91", "Cu -1.21 3.65 -3.90", "Cu 1.29 -0.72 -3.94", "Cu -1.21 -3.59 -1.90"]}, "run_times": ["the ground state of a slab in VASP, in PBEsol and then RPBE and then r²SCAN (68 atoms): 1,939 s on 16 vCPUs (AMD EPYC).", "a core hole of a slab in VASP, in PBEsol and then RPBE and then r²SCAN, 5 runs (68 atoms): 1,129 to 1,778 s each on 16 vCPUs (AMD EPYC, Intel Xeon)."]}